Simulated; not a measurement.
{"fragment": "C2", "formula": "C2", "face": "Mo₅Si₃(110)", "about": "Part of a network of reactions for the thermal atomic layer deposition of Mo5Si3 on itself. The slab was cut from the crystal at rev-vdW-DF2's lattice (a = 9.661, c = 4.905 Å), and is 6.8 Å thick, with its lowest 39% of atoms held and Si outermost. In rev-vdW-DF2 it had the lowest surface energy of 18 endings of 3 low-index faces that aren't polar, each in its smallest cell, at chemical potentials midway between those of the film's equilibria with its two neighbouring solids. In rev-vdW-DF2's tests of this slab with Cl, CO and an adatom, a finer k-mesh than the energies' moved an energy of adsorption by up to 0.01 eV (0.7%), a wider cell (where the site was the same) by 0.010 eV (0.5%), and more held layers by 0.11 eV (5.8%), where the percentages are of those energies' mean size.", "method": "Plane-wave PAW DFT. rev-vdW-DF2 made the structures and vibrations, from starts that learned potentials proposed, and r²SCAN+rVV10, optB88-vdW and RPBE are single points on those structures. optB88-vdW is close kin to rev-vdW-DF2, so their agreement shows little, and RPBE has no dispersion, so it binds large fragments too weakly. A star marks what is adsorbed. Each fragment is alone in its cell on a clean face, where a film that grows is crowded and rough. Energies are electronic, with no zero-point energy unless they say so. The slab is Mo30Si24, with its lowest 21 atoms held, in a cell of 1.01 nm² by 20 Å, with a dipole correction. Its k-mesh is 2×2 shifted for structures and 3×3 for energies, which are extrapolated from a Gaussian smearing of 0.2 eV. Each energy had a search for lower electronic states. rev-vdW-DF2's also tested for a magnet, and the other methods have spin only where it found one. Free molecules and solids were relaxed in rev-vdW-DF2 too, in cells and meshes of their own, and each method has one cutoff for them and the slab. Atoms count as bonded within 1.22 times the sum of their covalent radii plus 0.1 Å, and hollows of different stacking aren't told apart. Wavenumbers are with the slab held still, so by the reduced mass the stretch of a bond to one of its atoms is too low, by up to about half where that atom is much the lighter.", "search": "The learned potential PET-MAD relaxed 40 starts, which were made by docking it at random sites. It then tried 16 changes to the lowest. Another learned potential relaxed 48 more starts. DFT relaxed 5 of the proposed structures.", "known_errors": ["Against 9 binding energies of H, O and small molecules on Ru, Rh and Ir, derived from measurements, the mean absolute error was 0.33 eV (29% of the mean size) in rev-vdW-DF2, 0.49 (43%) in r²SCAN+rVV10, 0.33 (29%) in optB88-vdW and 0.29 (25%) in RPBE. In rev-vdW-DF2, all of them were too strong. RPBE's error is mostly that of NH₃ and two alkanes, which it binds too weakly or not at all. In rev-vdW-DF2, 7 differences between them of over 0.2 eV (0.61 on average) were 25% off, and 100% had the right sign. So rev-vdW-DF2 missed our pass mark (0.2 eV and 25%, with differences under 50% off and 85% right in sign). Trends between faces are barely tested. No measured case had a halogen, a precursor or a large ligand, or was on Mo or a compound.", "No measured case had B, Si, P, a bare cluster or a C–C scission, and the error in an energy of formation grows with each atom.", "A random 75 early fragments were searched again, about three times as hard and from another seed. In rev-vdW-DF2 that found a state over 0.1 eV lower (3% of a mean formation energy) in 6 of them, by at most 0.8 eV. The larger ones among them had had about 50 to 65 starts on PET-MAD, where later ones have 112."], "formation_energy_eV": {"reaction": "2 CH4(g) → C2* + 4 H2(g)", "rev-vdW-DF2": 4.2, "r²SCAN+rVV10": 4.61, "optB88-vdW": 4.22, "RPBE": 4.8, "range": "0.60 eV, 13% of their mean size (0.41 eV without RPBE)", "signs": "agree"}, "formation_energy_per_atom_eV": {"rev-vdW-DF2": 2.1, "r²SCAN+rVV10": 2.3, "optB88-vdW": 2.11, "RPBE": 2.4}, "in_rev-vdW-DF2": {"bonded": "C to 1 Mo and 1 Si; C to 2 Mo and 1 Si", "bonds_to_the_slab_Å": {"C1–Si(s)": [1.88], "C1–Mo(s)": [2.22], "C2–Si(s)": [2.1], "C2–Mo(s)": [2.12, 2.21]}, "own_bonds_Å": {"C1–C2": 1.34}, "bader_charge_e": -1.75, "bader_charges_e": {"C1": -0.94, "C2": -0.81}, "work_function_eV": {"clean": 4.92, "with_it": 4.96}, "d_band_centre_of_the_bonded_atoms_when_clean_eV": -0.32, "largest_move_of_a_slab_atom_Å": 0.21, "wavenumbers_cm-1": "167 300 391 477 507 1412", "poses_and_their_eV_above_it_on_the_structures_mesh": [["C to 2 Mo and 2 Si; C to 2 Mo and 1 Si", -0.01], ["C to 1 Mo and 1 Si; C to 2 Mo and 1 Si", 0.0], ["C to 2 Mo; C to 2 Mo and 1 Si", 0.04], ["C to 2 Mo and 2 Si (×2)", 0.05]], "structure_Å": "C1 0.00 0.00 0.59; C2 1.09 0.73 0.36; Mo(s) 1.10 -0.93 -1.10; Si(s) -1.22 -1.36 0.15; Si(s) 0.04 2.04 -0.90; Mo(s) 2.76 1.25 -0.84"}, "run_times": ["a search for a fragment's poses with the learned potential PET-MAD (56 atoms): 154 s on 16 vCPUs (Intel Xeon).", "relaxations with a learned potential, and not DFT (56 atoms): 7 s on one shared H100.", "rev-vdW-DF2 relaxation of a slab, 6 runs (54 to 56 atoms): 20 to 93 s each on 16 vCPUs (AMD EPYC, Intel Xeon).", "rev-vdW-DF2 single point on a slab, with a search for lower electronic states, 4 runs (54 to 56 atoms): 11 to 115 s each on 16 vCPUs (AMD EPYC).", "r²SCAN+rVV10 single point on a slab, with a search for lower electronic states, 2 runs (54 to 56 atoms): 58 to 190 s each on 16 vCPUs (AMD EPYC, Intel Xeon).", "optB88-vdW single point on a slab, with a search for lower electronic states, 2 runs (54 to 56 atoms): 24 to 48 s each on 16 vCPUs (AMD EPYC).", "RPBE single point on a slab, with a search for lower electronic states, 2 runs (54 to 56 atoms): 29 to 32 s each on 16 vCPUs (AMD EPYC, Intel Xeon).", "rev-vdW-DF2 force constants of an adsorbate by finite differences in the DFT code (56 atoms): 183 s on 16 vCPUs (Intel Xeon)."]}